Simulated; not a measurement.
{"series": "Y_Mo in monolayer MoS₂", "what_changes": "the biaxial strain", "about": "These values are gathered from the members' own records, and the series may have further members that aren't given here. A pair of members is compared in the methods that have both. The methods disagree on it if two put it in opposite orders, each by more than any stated margin, and it's otherwise too close to tell if one is within that margin. Signs are counted likewise. A percentage is null where the mean size is within the margin. Agreement between methods doesn't show that they're right.", "quantities": [{"quantity": "the neutral defect's formation energy, with every element from its own phase, in eV", "methods_and_checks": ["Plane-wave DFT, of single defects or pairs in free-standing monolayers, in cells of 72 to 252 sites at Γ, with no spin–orbit coupling. Each charge's lowest shape and spin was searched for, and charged cells are corrected to a lone defect. HSE06, r²SCAN+rVV10 and rev-vdW-DF2 are relaxed on their own lattices. The screened hybrid, whose exact exchange follows the sheet's screening, is a single point on HSE06's structure. X_Y is X on a site of Y, v a vacancy, ad an adatom and i an interstitial. The levels missed their lab check, by about 15% of the gap against 12 that were measured on substrates, and ordered those no better than chance. HSE06's type of doping was right in 24 of 26 cases. No formation energy was checked against a measurement."], "members": [{"member": "-2%", "HSE06": 2.35, "r²SCAN+rVV10": 1.84, "rev-vdW-DF2": 2.01}, {"member": "0%", "HSE06": 1.39, "r²SCAN+rVV10": 0.93, "rev-vdW-DF2": 1.13}, {"member": "+2%", "HSE06": 0.4, "r²SCAN+rVV10": -0.01, "rev-vdW-DF2": 0.24}, {"member": "+4%", "note": "In rev-vdW-DF2 a carrier spreads over the cell, unlike in HSE06.", "HSE06": -0.59, "r²SCAN+rVV10": -0.94, "rev-vdW-DF2": -0.64}], "agreement": {"margin": 0.1, "all methods": {"on_each_member's_sign": {"agree": 3, "disagree": 0, "too_close_to_tell": 1}, "on_each_pair's_order": {"agree": 6, "disagree": 0}}, "r²SCAN+rVV10 against HSE06": {"on_each_member's_sign": {"agree": 3, "disagree": 0, "too_close_to_tell": 1}, "on_each_pair's_order": {"agree": 6, "disagree": 0}, "mean_difference": -0.432, "mean_absolute_difference_as_percent_of_the_mean_size": 36.6, "mean_absolute_difference_in_changes_between_members_as_percent_of_their_mean_size": 5.4}, "rev-vdW-DF2 against HSE06": {"on_each_member's_sign": {"agree": 4, "disagree": 0}, "on_each_pair's_order": {"agree": 6, "disagree": 0}, "mean_difference": -0.203, "mean_absolute_difference_as_percent_of_the_mean_size": 17.1, "mean_absolute_difference_in_changes_between_members_as_percent_of_their_mean_size": 9.9}}}, {"quantity": "the (+1/0) level, in eV above the middle of each method's own gap", "methods_and_checks": ["Plane-wave DFT, of single defects or pairs in free-standing monolayers, in cells of 72 to 252 sites at Γ, with no spin–orbit coupling. Each charge's lowest shape and spin was searched for, and charged cells are corrected to a lone defect. HSE06, r²SCAN+rVV10 and rev-vdW-DF2 are relaxed on their own lattices. The screened hybrid, whose exact exchange follows the sheet's screening, is a single point on HSE06's structure. X_Y is X on a site of Y, v a vacancy, ad an adatom and i an interstitial. The levels missed their lab check, by about 15% of the gap against 12 that were measured on substrates, and ordered those no better than chance. HSE06's type of doping was right in 24 of 26 cases. No formation energy was checked against a measurement."], "members": [{"member": "-2%", "note": "HSE06's gap is 2.50 eV.", "HSE06": -1.33, "screened hybrid": -1.29, "r²SCAN+rVV10": -1.2, "rev-vdW-DF2": -1.09}, {"member": "0%", "note": "HSE06's gap is 2.22 eV.", "HSE06": -1.14, "screened hybrid": -1.11, "r²SCAN+rVV10": -1.05, "rev-vdW-DF2": -1.01}, {"member": "+2%", "note": "HSE06's gap is 1.75 eV.", "HSE06": -1.04, "screened hybrid": -1.04, "r²SCAN+rVV10": -1.01, "rev-vdW-DF2": -0.99}, {"member": "+4%", "note": "No such level was found in or near the gap."}], "agreement": {"margin": 0.1, "all methods": {"on_each_member's_sign": {"agree": 3, "disagree": 0}, "on_each_pair's_order": {"agree": 0, "disagree": 0, "too_close_to_tell": 3}}, "screened hybrid against HSE06": {"on_each_member's_sign": {"agree": 3, "disagree": 0}, "on_each_pair's_order": {"agree": 2, "disagree": 0, "too_close_to_tell": 1}, "mean_difference": 0.0233, "mean_absolute_difference_as_percent_of_the_mean_size": 2.0, "mean_absolute_difference_in_changes_between_members_as_percent_of_their_mean_size": 13.8}, "r²SCAN+rVV10 against HSE06": {"on_each_member's_sign": {"agree": 3, "disagree": 0}, "on_each_pair's_order": {"agree": 2, "disagree": 0, "too_close_to_tell": 1}, "mean_difference": 0.0833, "mean_absolute_difference_as_percent_of_the_mean_size": 7.1, "mean_absolute_difference_in_changes_between_members_as_percent_of_their_mean_size": 34.5}, "rev-vdW-DF2 against HSE06": {"on_each_member's_sign": {"agree": 3, "disagree": 0}, "on_each_pair's_order": {"agree": 0, "disagree": 0, "too_close_to_tell": 3}, "mean_difference": 0.14, "mean_absolute_difference_as_percent_of_the_mean_size": 12.0, "mean_absolute_difference_in_changes_between_members_as_percent_of_their_mean_size": 65.5}}}, {"quantity": "the (0/-1) level, in eV above the middle of each method's own gap", "methods_and_checks": ["Plane-wave DFT, of single defects or pairs in free-standing monolayers, in cells of 72 to 252 sites at Γ, with no spin–orbit coupling. Each charge's lowest shape and spin was searched for, and charged cells are corrected to a lone defect. HSE06, r²SCAN+rVV10 and rev-vdW-DF2 are relaxed on their own lattices. The screened hybrid, whose exact exchange follows the sheet's screening, is a single point on HSE06's structure. X_Y is X on a site of Y, v a vacancy, ad an adatom and i an interstitial. The levels missed their lab check, by about 15% of the gap against 12 that were measured on substrates, and ordered those no better than chance. HSE06's type of doping was right in 24 of 26 cases. No formation energy was checked against a measurement."], "members": [{"member": "-2%", "note": "HSE06's gap is 2.50 eV.", "HSE06": -0.22, "screened hybrid": -0.2, "r²SCAN+rVV10": -0.2, "rev-vdW-DF2": -0.23}, {"member": "0%", "note": "HSE06's gap is 2.22 eV.", "HSE06": -0.1, "screened hybrid": -0.09, "r²SCAN+rVV10": -0.14, "rev-vdW-DF2": -0.21}, {"member": "+2%", "note": "HSE06's gap is 1.75 eV.", "HSE06": -0.07, "screened hybrid": -0.11, "r²SCAN+rVV10": -0.17, "rev-vdW-DF2": -0.21}, {"member": "+4%", "note": "HSE06's gap is 1.29 eV. In rev-vdW-DF2 a carrier spreads over the cell, unlike in HSE06.", "HSE06": -0.06, "screened hybrid": -0.12, "r²SCAN+rVV10": -0.17, "rev-vdW-DF2": -0.2}], "agreement": {"margin": 0.1, "all methods": {"on_each_member's_sign": {"agree": 1, "disagree": 0, "too_close_to_tell": 3}, "on_each_pair's_order": {"agree": 0, "disagree": 0, "too_close_to_tell": 6}}, "screened hybrid against HSE06": {"on_each_member's_sign": {"agree": 1, "disagree": 0, "too_close_to_tell": 3}, "on_each_pair's_order": {"agree": 1, "disagree": 0, "too_close_to_tell": 5}, "mean_difference": -0.0175, "mean_absolute_difference_as_percent_of_the_mean_size": 28.9, "mean_absolute_difference_in_changes_between_members_as_percent_of_their_mean_size": null}, "r²SCAN+rVV10 against HSE06": {"on_each_member's_sign": {"agree": 1, "disagree": 0, "too_close_to_tell": 3}, "on_each_pair's_order": {"agree": 0, "disagree": 0, "too_close_to_tell": 6}, "mean_difference": -0.0575, "mean_absolute_difference_as_percent_of_the_mean_size": 60.0, "mean_absolute_difference_in_changes_between_members_as_percent_of_their_mean_size": null}, "rev-vdW-DF2 against HSE06": {"on_each_member's_sign": {"agree": 1, "disagree": 0, "too_close_to_tell": 3}, "on_each_pair's_order": {"agree": 0, "disagree": 0, "too_close_to_tell": 6}, "mean_difference": -0.1, "mean_absolute_difference_as_percent_of_the_mean_size": 88.9, "mean_absolute_difference_in_changes_between_members_as_percent_of_their_mean_size": null}}}]}